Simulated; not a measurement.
{"formula": "YMg2Sn", "space_group": "P4/mmm", "property": "orbital make-up of the electronic states", "method": {"name": "r²SCAN, with Löwdin's projections of the states", "program": "our DFT code", "known_error": "In our tests on 61 crystals, our DFT code and VASP agreed within 0.05 eV on a centre and 1 point on a share nine times in ten, but another choice of orbitals often changes a share by 10 to 60% of itself, and typically moves a centre by 0.1 eV, or by 0.3 for an early metal's d and 0.7 for a metal's p."}, "notes": ["Our DFT code projects the states on free atoms' orbitals, made orthogonal by Löwdin's method, and our own script averages over energy, so counts and shares are approximate.", "A shell's centre is the mean energy of the middle 80% of its filled states, over all its element's atoms, and its marks are the means around their 10% and 90% points. Its count includes its share of the bonds, so a formally empty shell has one too.", "Energies are from the Fermi level, and states are counted down to −17 eV. A shell may have gaps between its marks, so its centre is a mean and needn't be a level. Weight in a distant band can pull a mark far out, and the centre too.", "Densities of states are of both spins, and are converged to about 5%, except beside narrow peaks and in dips. Those at the Fermi level are averaged over about 0.1 eV, so beside a steep edge they take in its tail.", "The rest of the states lies in shells that aren't named, such as most elements' outer s, or in no orbital, as between the atoms. Most metals' empty p shells aren't projected on, so their neighbours' counts and shares take in part of that weight.", "The d shell of Y is wide enough to take in part of the neighbours' states, so its weight in the filled states and at the Fermi level can be too high.", "These states are calculated without spin–orbit coupling, which would split Sn 5p."], "structure": {"cell": {"a": 4.5, "c": 4.724}, "sites": [["Y", "1a", 0, 0, 0], ["Mg", "2e", 0, 0.5, 0.5], ["Sn", "1c", 0.5, 0.5, 0]], "relaxed_in": "r²SCAN", "starting_structure": "a calculated one from the Alexandria database"}, "values": {"filled_shells": {"Y 4d": {"electrons_per_atom": 2.7, "centre_eV": -1.88, "lower_mark_eV": -5.1, "upper_mark_eV": -0.4}, "Sn 5s": {"electrons_per_atom": 1.5, "centre_eV": -7.75, "lower_mark_eV": -8.6, "upper_mark_eV": -4.7}, "Sn 5p": {"electrons_per_atom": 3.6, "centre_eV": -2.61, "lower_mark_eV": -4.6, "upper_mark_eV": -1.1}}, "states_at_the_fermi_level_per_eV_per_atom": 0.31, "mean_states_per_eV_per_atom_in_ranges_from_the_fermi_level": {"−1.5 to 0 eV": 0.43, "−0.3 to 0 eV": 0.29, "0 to 0.3 eV": 0.37, "0 to 1.5 eV": 0.46}, "shares_at_the_fermi_level_percent": {"Y 4d": 60, "Sn 5p": 13, "the rest": 27}, "states_at_the_fermi_level_per_eV_per_atom_of_its_element": {"Y 4d": 0.75, "Sn 5s": 0.002, "Sn 5p": 0.16}}, "ground_state": {"method": "r²SCAN", "program": "our DFT code", "energy_above_hull_meV_per_atom": 44, "magnetic_order": "none"}, "notes_on_the_results": {"notes": ["Within 1.5 eV of the Fermi level the density of states, per eV and atom and averaged over about 0.1 eV, is highest (0.86) at −1.40 eV. It stays above half of that from −2.58 to −0.98 eV, which reaches beyond those 1.5 eV. Within 1.5 eV of the Fermi level it is lowest (0.28) at −0.20 eV."]}, "run_times": {"this_property": ["Our DFT code, r²SCAN single point with density of states (4 atoms, 8×8×8 k-mesh, 3,150-point k-mesh for the density of states): 15 s on 4 vCPUs (AMD EPYC)."]}}